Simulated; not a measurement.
{"formula": "Zr7Pt3", "space_group": "P6_3mc", "property": "electric field gradients and quadrupole couplings", "method": {"name": "r²SCAN", "program": "dft", "known_error": "These runs use's own PAW data, which differ from the ground state's."}, "notes": ["The gradients are for atoms at rest. Vzz is the tensor's principal value of largest size. A coupling is the size of eQVzz/h, for the isotope's tabulated quadrupole moment Q (Stone, IAEA, INDC(NDS)-0833, 2021). A site's number counts its element's sites in the structure's order.", "Spin–orbit coupling is left out, which can move the gradients at and beside Pt. In our tests it moved some heavy elements' by next to nothing, and Bi's in Bi₂Se₃ by over half.", "We haven't compared a gradient at Pt with measurement, so the known error doesn't cover it."], "caution": "Some of these results are doubtful; see the notes after them.", "structure": {"cell": {"a": 9.257, "c": 5.831}, "sites": [["Zr", "2b", "1/3", "2/3", 0], ["Zr", "6c", 0.1362, 0.8638, 0.1606], ["Zr", "6c", 0.4582, 0.5418, 0.4498], ["Pt", "6c", 0.1882, 0.8118, 0.7205]], "relaxed_in": "r²SCAN", "starting_structure": "a calculated one from the Alexandria database"}, "values": {"sites": {"Zr1": {"Vzz_1e21_V_per_m2": 1.65, "asymmetry": 0.0, "isotope": "91Zr", "quadrupole_coupling_size_MHz": 7.04, "highest_NQR_line_MHz": 2.11}, "Zr2": {"Vzz_1e21_V_per_m2": -10.5, "asymmetry": 0.87, "isotope": "91Zr", "quadrupole_coupling_size_MHz": 44.7, "highest_NQR_line_MHz": 12.1}, "Zr3": {"Vzz_1e21_V_per_m2": -3.78, "asymmetry": 0.76, "isotope": "91Zr", "quadrupole_coupling_size_MHz": 16.1, "highest_NQR_line_MHz": 4.43}, "Pt": {"Vzz_1e21_V_per_m2": 40.4, "asymmetry": 0.1, "Vzz_axis": "at 48° to its shortest bond (to Zr)"}}}, "ground_state": {"method": "r²SCAN", "program": "dft", "energy_above_hull_meV_per_atom": 6, "magnetic_order": "none"}, "notes_on_the_results": {"notes": ["Among the atoms of Pt, Vzz lies along 6 different directions.", "By Löwdin's projections in the DFT code, Pt's d orbitals hold 8.84 electrons, and dxy + dx²−y² − (dxz + dyz)/2 − dz² is 0.00, with z along the axis of Vzz. These counts move charge from anions to cations, so they compare only between sites with like neighbours, and to about 0.03 electron. A positive imbalance makes Vzz more positive, but uneven p orbitals, which aren't counted, often outweigh it.", "The gradient at Pt is what is left of large parts that cancel.", "At Zr1, Zr2 and Zr3, a coarser mesh of k-points may change the gradient by up to a quarter, or by 0.04 × 10²¹ V/m² where it is small.", "Where the asymmetry is near 1, Vzz's sign and axis say little."]}, "run_times": {"this_property": ["r²SCAN single point with electric field gradients (20 atoms, 539 k-points): 95 s on 4 vCPUs (Intel Xeon).", "r²SCAN single point with electric field gradients on a coarser k-mesh as a check (20 atoms, 243 k-points): 3.4 min on 4 vCPUs (Intel Xeon).", "r²SCAN single point (20 atoms, 243 k-points): 50 s on 16 vCPUs (Intel Xeon).", "Together these used 33 vCPU-minutes."]}}